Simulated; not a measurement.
{"formula": "CoIrTe6", "space_group": "R-3", "property": "band gap", "method": {"name": "HSE06, without phonons or spin–orbit coupling, but for the values that name the coupling", "program": "dft", "known_error": "In our tests HSE06 closed several narrow gaps, of up to 0.3 eV, and an optical one of 0.75 eV. A zero can also be false where the real crystal has a lower symmetry."}, "notes": ["The calculation keeps the crystal's symmetry, so it could miss a gap that needs orbitals or charges to order, or atoms to pair."], "structure": {"cell": {"a": 6.509, "c": 15.894}, "sites": [["Co", "3a", 0, 0, 0], ["Ir", "3b", 0, 0, 0.5], ["Te", "18f", 0.0093, 0.316, 0.7487]], "relaxed_in": "r²SCAN", "starting_structure": "a calculated one from the Alexandria database"}, "values": {"band_gap_eV": 0.0, "band_gap_with_spin_orbit_eV": 0.0}, "ground_state": {"method": "r²SCAN", "program": "dft", "energy_above_hull_meV_per_atom": 96, "band_gap_eV": 0.0, "band_gap_with_spin_orbit_eV": 0.0, "magnetic_order": "none"}, "notes_on_the_results": {"notes": ["When HSE06 is made self-consistent with spin–orbit coupling, there is still no gap."]}, "run_times": {"this_property": ["HSE06 single point with band energies (8 atoms, 80 k-points, bands at 8 k-points): 35 s on 16 vCPUs (AMD EPYC).", "HSE06 single point (8 atoms, 80 k-points): 18 s on 16 vCPUs (AMD EPYC).", "r²SCAN+SOC single point with band energies (8 atoms, 5×5×5 k-mesh, with a search for the band edges over many further k-points): 19 s on 16 vCPUs (AMD EPYC).", "HSE06+SOC single point with band energies (8 atoms, 80 k-points, bands at 3 k-points): 2.3 min on 32 vCPUs (AMD EPYC).", "Together these used 93 vCPU-minutes."]}}